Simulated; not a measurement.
{"reaction": "SnCl3(NHiPr) → SnHCl3 + HN=CMe2", "what": "β-Hydride elimination from NHiPr in trichloro(isopropylamido)tin, in the gas", "ligands": {"NHiPr": "isopropylamido"}, "about": "Each species is calculated as one uncharged molecule in vacuum, in its lowest form found, whatever its form in a real solid, liquid or vapour. Molecules are chosen to fill series, and some have never been made.", "series": ["β-Hydride elimination from NHiPr in MCl3(NHiPr), in the gas", "β-Hydride elimination from X in SnCl3X, in the gas"], "method": {"program": "The DFT code, in Gaussian basis sets, with all electrons and scalar relativity (X2C).", "structures": "Shapes, conformers and spins were searched with the learned potential OrbMol-v2. The lowest few of each spin were then relaxed in PBE0-D3(BJ), which also gave the harmonic vibrations. That used x2c-TZVPPall on C and H, and the energies' basis on other atoms.", "energies": "Single points on those structures, each with a search for lower electronic states, in x2c-TZVPPall (quadruple zeta from K on) with added diffuse functions, and with no counterpoise correction. Open shells are unrestricted, and so is a singlet where that lowers it. Each species has the spin that is lowest in ωB97M-V, which is the main method. ωB97M(2) is a double hybrid.", "CCSD(T)": "On restricted Hartree–Fock orbitals, in x2c-TZVPPall, plus MP2's change on going to x2c-QZVPPall with added diffuse functions. Hf to Hg instead have cc-pwCVTZ-PP and cc-pwCVQZ-PP, with core potentials. The valence is correlated, with any shells just under it, and the rest is frozen. It isn't extrapolated to a complete basis.", "thermal_terms": "An ideal gas at 1 bar, of rigid rotors with PBE0-D3(BJ)'s unscaled harmonic vibrations. The entropy of modes under about 100 cm⁻¹ is damped by Grimme's formula. Only one conformer counts, so entropies and free energies of floppy molecules are rough. All the methods share these terms, and the spin–orbit shift.", "charges_and_bond_orders": "Intrinsic charges and spin populations come from the DFT code's own form of intrinsic atomic orbitals, and bond orders are Wiberg–Mayer indices in similar orbitals.", "spin_orbit_coupling": "Its shift is that of self-consistent two-component PBE0, in a triple-zeta basis with spin–orbit core potentials on heavy atoms. A light degenerate radical has its first-order lowering instead, and a free F, Cl or Br atom has its hydride's shift plus that lowering (an atom's from the DFT code's built-in PBE atom)."}, "check_against_measurements": "This kind of step is unchecked, as the check had no such case. On 16 measured enthalpies of reductive elimination (of H2, CH4, SiH4 or a halogen, mostly from groups 13 and 14), ωB97M-V is off by a mean of 11 kJ/mol (3.7%), and passes the marks that were set beforehand.", "check_of_the_search": "Of 139 random reactions that were searched again, with 2.5 times the effort and other random starts, 0 of 263 species and 2 of 32 saddles came out over 4 kJ/mol lower. The largest fall in a barrier was 41 kJ/mol (13%). The reaction enthalpies moved by a mean of 0.1 kJ/mol (0.04%). That leaves out 1 whose repeat hadn't ended.", "products_less_reactants": {"enthalpy_at_298_K_kJ_per_mol": {"ωB97M-V": 86.9, "PBE0-D3(BJ)": 93.7, "r²SCAN-D4": 88.8, "ωB97M(2)": 91.6, "CCSD(T)": 91.0}, "agreement": "The 5 values agree on its sign. They span 7 kJ/mol, or 8% of ωB97M-V's.", "its_parts_kJ_per_mol": {"ωB97M-V electronic energy": 104.2, "spin–orbit shift": -0.1, "PBE0-D3(BJ) zero-point energy": -18.0, "heating to 298 K": 0.9}, "PBE0-D3(BJ)_entropy_at_298_K_J_per_mol_K": 174, "ωB97M-V_Gibbs_energy_at_1_bar_kJ_per_mol": {"298 K": 35, "500 K": -3, "700 K": -40}, "D3(BJ)_dispersion's_part_of_PBE0's_value_kJ_per_mol": 17.9}, "barrier": {"path": "One step, in the reactant's spin, in which a hydrogen moves from the ligand's β carbon to the centre, through a four-membered ring. No other mechanism was searched, and one may be faster.", "search": "It's the lowest found in 16 tries with the learned potential OrbMol-v2, refined in PBE0-D3(BJ). Only the potential's own saddle, which lies close by, was followed downhill to both sides.", "check_against_measurements": "This reaction counts as unchecked, as the check had too few cases like it. A check on 9 measured activation energies (of β-hydride elimination from alkyls of B, Al and Ga, and of the decay of SiH4, Si2H6 and GeH4) missed its marks, as only 5 gave a saddle in PBE0. With ωB97M-V added for such saddles, 9 of the same cases give one, and ωB97M-V is off by a mean of 10 kJ/mol (6.3%), and most on Si2H6, whose saddle lies under its products. Its changes between like molecules are 83% off, and too few are clear for a verdict.", "from_the_separate_reactants_to_the_saddle_without_tunnelling": {"enthalpy_at_298_K_kJ_per_mol": {"ωB97M-V": 210.2, "PBE0-D3(BJ)": 202.7, "r²SCAN-D4": 189.3, "ωB97M(2)": 214.6, "CCSD(T)": 216.8}, "agreement": "The 5 values agree on its sign. They span 28 kJ/mol, or 13% of ωB97M-V's.", "its_parts_kJ_per_mol": {"ωB97M-V electronic energy": 226.8, "spin–orbit shift": 0.1, "PBE0-D3(BJ) zero-point energy": -16.1, "heating to 298 K": -0.6}, "PBE0-D3(BJ)_entropy_at_298_K_J_per_mol_K": -5, "ωB97M-V_Gibbs_energy_at_1_bar_kJ_per_mol": {"298 K": 212, "500 K": 212, "700 K": 212}, "D3(BJ)_dispersion's_part_of_PBE0's_value_kJ_per_mol": -0.7}, "saddle_in_PBE0-D3(BJ)": {"imaginary_wavenumber_cm⁻¹": 804, "breaking": [{"bond": "C–H", "length_Å": 1.756, "order": 0.24}, {"bond": "Sn–N", "length_Å": 2.136, "order": 0.51}], "forming": [{"bond": "Sn–H", "length_Å": 1.876, "order": 0.46}], "moving_hydrogen's_intrinsic_charge_e": -0.2, "centre's_intrinsic_charge_e": 1.29, "atoms_Å": "Sn 0.000 0.000 0.000; Cl -0.723 1.357 -1.767; Cl 1.945 1.210 0.483; Cl -0.321 -2.041 -1.099; C -1.756 -1.649 2.779; C -1.146 -0.385 2.285; C -0.348 0.416 3.257; N -1.707 0.284 1.252; H -2.041 -2.299 1.953; H -1.090 -2.181 3.455; H -2.662 -1.379 3.334; H 0.308 -1.026 1.540; H 0.357 -0.201 3.810; H -1.071 0.846 3.961; H 0.175 1.240 2.775; H -2.481 -0.227 0.838"}}, "rates": {"method": "Transition-state theory for this one path, with no tunnelling or recrossing. It's capped where the step or its reverse would outrun the collisions of hard spheres 5 Å across. It's the forward rate alone, in the high-pressure limit, so a small molecule at a reactor's pressure can be far slower, and a surface far faster. The rates aren't checked against measurements, and an error of 10 kJ/mol changes one 8-fold at 300 °C. The methods share their entropies, whose error can be tenfold too, and isn't in the spread.", "200 °C": {"log10_of_the_rate_per_s": {"ωB97M-V": -10.4, "PBE0-D3(BJ)": -9.6, "r²SCAN-D4": -8.1, "ωB97M(2)": -10.9, "CCSD(T)": -11.1}, "spread_across_methods_in_powers_of_ten": 3.0, "in_ωB97M-V": {"set_by": "the saddle", "ΔH_kJ_per_mol": 210, "log10_of_the_prefactor_of_exp(−ΔH/RT)_per_s": 12.8}}, "300 °C": {"log10_of_the_rate_per_s": {"ωB97M-V": -6.3, "PBE0-D3(BJ)": -5.6, "r²SCAN-D4": -4.4, "ωB97M(2)": -6.7, "CCSD(T)": -6.9}, "spread_across_methods_in_powers_of_ten": 2.5, "in_ωB97M-V": {"set_by": "the saddle", "ΔH_kJ_per_mol": 210, "log10_of_the_prefactor_of_exp(−ΔH/RT)_per_s": 12.9}}, "400 °C": {"log10_of_the_rate_per_s": {"ωB97M-V": -3.3, "PBE0-D3(BJ)": -2.7, "r²SCAN-D4": -1.7, "ωB97M(2)": -3.7, "CCSD(T)": -3.8}, "spread_across_methods_in_powers_of_ten": 2.1, "in_ωB97M-V": {"set_by": "the saddle", "ΔH_kJ_per_mol": 210, "log10_of_the_prefactor_of_exp(−ΔH/RT)_per_s": 13.0}}}, "species": [{"species": "SnCl3(NHiPr)", "name": "trichloro(isopropylamido)tin", "formula": "C3H8Cl3NSn", "spin": "singlet", "starts_relaxed": {"by the learned potential": 24, "by DFT, until clearly higher": 3}, "in_PBE0-D3(BJ)": {"bonds_to_the_centre": [{"ligand": "Cl", "count": 1, "distances_Å": {"Sn–Cl": 2.32}, "bond_order": 0.79, "relaxed_force_constant_N_per_m": 219, "ligand's_intrinsic_charge_e": -0.37}, {"ligand": "Cl", "count": 2, "distances_Å": {"Sn–Cl": 2.302}, "bond_order": 0.83, "relaxed_force_constant_N_per_m": 237, "ligand's_intrinsic_charge_e": -0.35}, {"ligand": "NHiPr", "count": 1, "distances_Å": {"Sn–N": 1.995}, "bond_order": 0.87, "relaxed_force_constant_N_per_m": 275, "ligand's_intrinsic_charge_e": -0.26}], "angles_degrees": {"Cl–Sn–Cl": [106, 108], "Cl–Sn–N": [106, 112, 117]}, "centre's_charge_e": {"intrinsic": 1.34, "Bader": 2.08}, "dipole_moment_D": 3.47, "highest_filled_level_eV": -7.64, "orbital_gap_eV": 5.39, "zero_point_energy_kJ_per_mol": 299.8, "entropy_at_298_K_J_per_mol_K": 466, "strongest_harmonic_infrared_bands_[cm⁻¹,km/mol]": [[392, 98], [487, 55], [1209, 41], [1298, 42], [3122, 50]], "atoms_Å": "Sn 0.000 0.000 0.000; Cl 0.064 -2.307 0.230; Cl 1.421 0.484 -1.745; Cl -2.138 0.595 -0.625; C 2.707 0.287 1.784; C 1.475 0.720 2.552; C 1.043 -0.334 3.559; N 0.415 1.094 1.616; H 3.540 0.106 2.463; H 3.008 1.044 1.058; H 2.526 -0.654 1.250; H 1.726 1.639 3.097; H 0.156 -0.011 4.108; H 0.808 -1.275 3.055; H 1.836 -0.525 4.285; H -0.444 1.343 2.092"}}, {"species": "SnHCl3", "name": "trichlorohydridotin", "formula": "HCl3Sn", "spin": "singlet", "starts_relaxed": {"by the learned potential": 16, "by DFT, until clearly higher": 3}, "in_PBE0-D3(BJ)": {"bonds_to_the_centre": [{"ligand": "H", "count": 1, "distances_Å": {"Sn–H": 1.694}, "bond_order": 0.86, "relaxed_force_constant_N_per_m": 234, "ligand's_intrinsic_charge_e": -0.12}, {"ligand": "Cl", "count": 3, "distances_Å": {"Sn–Cl": 2.302}, "bond_order": 0.85, "relaxed_force_constant_N_per_m": 241, "ligand's_intrinsic_charge_e": -0.35}], "angles_degrees": {"Cl–Sn–Cl": [107], "Cl–Sn–H": [112]}, "centre's_charge_e": {"intrinsic": 1.18, "Bader": 1.91}, "dipole_moment_D": 2.01, "highest_filled_level_eV": -9.43, "orbital_gap_eV": 7.14, "zero_point_energy_kJ_per_mol": 27.5, "entropy_at_298_K_J_per_mol_K": 344, "strongest_harmonic_infrared_bands_[cm⁻¹,km/mol]": [[130, 10], [379, 12], [391, 166], [550, 106], [1995, 54]], "atoms_Å": "Sn 0.000 0.000 0.000; H 0.403 -1.642 0.093; Cl 0.072 0.768 -2.169; Cl 1.448 1.296 1.235; Cl -2.123 0.397 0.797"}}, {"species": "HN=CMe2", "name": "2-propanimine", "formula": "C3H7N", "smiles": "CC(C)=N", "spin": "singlet"}], "run_times": ["search over shapes, conformers and spins, with the learned potential OrbMol-v2, 3 runs (5 to 16 atoms): 15 to 71 s each on 4 vCPUs (AMD EPYC).", "PBE0-D3(BJ) relaxations and vibrations, in the DFT code (16 atoms): 479 s on 8 vCPUs (AMD EPYC).", "single points in four functionals, with PBE0's charges and bond orders, in the DFT code, 2 runs (16 atoms): 143 to 152 s each on 8 vCPUs (AMD EPYC).", "PBE0-D3(BJ) relaxations and vibrations, in the DFT code, 2 runs (5 to 11 atoms): 34 to 169 s each on 4 vCPUs (AMD EPYC).", "single points in four functionals, with PBE0's charges and bond orders, in the DFT code, 2 runs (5 to 11 atoms): 54 to 56 s each on 4 vCPUs (AMD EPYC).", "PBE0 single points without and with spin–orbit coupling, in the DFT code, 2 runs (16 atoms): 17 to 23 s each on 8 vCPUs (AMD EPYC).", "CCSD(T) in a triple-zeta basis, and MP2 in a quadruple-zeta one, in the DFT code, 2 runs (16 atoms): 467 to 494 s each on 16 vCPUs (AMD EPYC, Intel Xeon).", "PBE0 single points without and with spin–orbit coupling, in the DFT code, 2 runs (5 to 11 atoms): 6 to 8 s each on 4 vCPUs (AMD EPYC).", "CCSD(T) in a triple-zeta basis, and MP2 in a quadruple-zeta one, in the DFT code, 2 runs (5 to 11 atoms): 21 to 25 s each on 8 vCPUs (AMD EPYC).", "search for the saddle point, with the learned potential OrbMol-v2 (16 atoms): 310 s on 4 vCPUs (AMD EPYC).", "PBE0-D3(BJ) saddle search and vibrations, in the DFT code (16 atoms): 209 s on 8 vCPUs (AMD EPYC)."]}